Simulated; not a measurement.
{"formula": "CrBr3", "space_group": "R-3", "property": "the electronic and static permittivities, Born charges and optical vibrations at Γ", "method": {"name": "the dielectric response, starting from the crystal as relaxed in PBE", "program": "our DFT code", "run_in": "PBE", "as_run": ["Our DFT code calculated the response to a field and the vibrations at Γ by perturbation theory in PBE, for the relaxed crystal, in its magnetic order."], "by_quantity": ["birefringence: PBE, of the electrons alone, at long wavelengths; in size", "refractive index: PBE, of the electrons alone, at long wavelengths"], "in_general": "Perturbation theory gives the electronic permittivity and, except in most magnets, the Born charges. Where it can't take the ground state's functional, another stands in. Harmonic vibrations give the ions' part. Against measurements, r²SCAN's electronic permittivity was typically 5% off (HSE06's 2%), at worst 31% high or 66% low, and the top frequency 3%. Across 120 crystals, r²SCAN's static permittivity was typically 4% off below 20, and 21% above. Our DFT code gives the electrons' response and force constants. A repeat uses VASP. Our own scripts take slopes where runs give only forces or Berry phases, impose symmetry and sum rules, find the modes, and apply Gonze and Lee's formulas.", "caveats": ["It is sometimes given in P3, a subgroup of this structure's R-3."]}, "notes": ["Our DFT code calculated the response to a field and the vibrations at Γ by perturbation theory in PBE, for the relaxed crystal, in its magnetic order."], "caution": "Some of these results are doubtful; see the notes after them.", "values": {"electronic_permittivity": 4.35, "static_permittivity": 5.4, "refractive_index": 2.087, "birefringence": 0.563, "lowest_optical_vibration_at_Γ_in_cm⁻¹": 64, "highest_vibration_at_Γ_without_the_longitudinal_shift_in_cm⁻¹": 290, "highest_vibration_at_Γ_with_the_longitudinal_shift_in_cm⁻¹": 295}, "structure": {"cell": {"a": 6.441, "c": 21.339}, "sites": [["Cr", "6c", 0, 0, 0.1666], ["Br", "18f", -0.0258, 0.3076, 0.0993]], "relaxed_in": "PBE", "starting_structure": "a measured one from the Crystallography Open Database"}, "notes_on_the_results": {"notes": ["Electronic permittivity ε∞, with the ions held: 5.09 in the plane of a and b and 2.87 along c, with a mean of 4.35. Well below the gap and above the vibrations, the mean gives a refractive index of 2.087, and the birefringence is 0.563, with the lower index for a field along c.", "Born charges in e, as means over directions: Cr +2.23 (principal values +0.92, +2.88 and +2.88), Br −0.74 (principal values −1.56, −0.65 and −0.02).", "Static permittivity, with the ions free and the cell held: 6.62 in the plane of a and b and 3.00 along c, with a mean of 5.41. Of the 1.06 that the ions add to the mean, 0.94 comes from the vibration at 236 cm⁻¹ (kinetic energy 78% Cr and 22% Br). The polar vibrations' mean frequency, weighted by what each adds and taken over inverse squares, is 224 cm⁻¹. That leaves out those under 145 cm⁻¹, which together add only 0.01.", "Optical vibrations at Γ, without the longitudinal shift, in cm⁻¹: 64 (×2), 71*, 91, 99* (×2), 113, 132 (×2), 140 (×2), 145* (×2), 169*, 170, 220, 236* (×2), 259 (×2), 290*. Those marked * are infrared-active. The lowest one's kinetic energy is 100% Br, and the highest one's 80% Cr and 20% Br. With the field that a long polar wave brings, the highest frequency in any direction is 295 cm⁻¹."], "on_the_method": {"caveats": ["Its layers, chains or molecules are all but unbound in this functional, so its volume probably depends on where the relaxation stopped."]}}, "run_times": {"this_calculation": ["Our DFT code, PBE DFPT Γ-point phonons, permittivity and Born charges with their ground state (8 atoms, 81 k-points, 200-point k-mesh for the field's response in a reduced basis, 600-point k-mesh for the sum of the electric susceptibility, spin-polarised): 2.2 min on 16 vCPUs (Intel Xeon)."]}}